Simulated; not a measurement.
{"material": "amorphous Al₇₁B₂₀Si₉ oxide", "family": "silicate glasses and oxynitrides", "design": {"base": "Al", "second": "B", "second_percent": 20, "third": "Si", "third_percent": 9, "fourth": null, "fourth_percent": 0, "nitrogen": 0}, "nominal_atomic_percent": {"Al": 27.9, "B": 7.86, "O": 60.71, "Si": 3.54}, "method": "One cell of this glass, which learned potentials quenched from the melt and DFT then relaxed. One cell's values scatter about the glass's. Springs kept the hot anions from pairing. So fast a quench leaves more disorder than a real glass has, and the composition may really crystallise or unmix. VASP then calculated the cells in r²SCAN+rVV10 at one k-point, without spin. A cell counts as relaxed if no force is over 0.15 eV/Å. A learned potential proposes how the ions follow a strain or a field, and directions in which it slides are pinned. That can leave one cell's modulus a fifth too high. The moduli are Voigt's averages, an upper bound. Neighbours are counted within 1.32 times the cation's usual distance to its three nearest anions, and their means are over the cations. The mean bond length averages each kind of bond's median. The formation energy is from the elements' crystals and molecules, whose runs had their own cutoff and k-meshes, with no correction. The electrons' responses are plain r²SCAN's. The spectrum is of independent electrons on a finer mesh, with the empty bands raised by HSE06's shift. Tauc's line is fitted where α is 30,000 to 200,000 per cm, and no gap is given where it ends well below the cells' lowest transitions. The index is at 633 nm, from ε∞ in a finite field, with that spectrum's dispersion.", "check_against_measurements": {"summary": "Against measurements on dense films and bulk glasses of oxides and oxynitrides, this method's mean error, and its root-mean-square error in a change, were: density 1% low and 5% (45 cases); Young's modulus 18% low and 21% (29 cases); index 1% high and 3% (34 cases); dielectric constant κ 3% low and 37% (76 cases); Tauc gap 13% low and 23% (31 cases, and 1 with no value). Over amorphous materials of all sorts, they were 1% high and 2% for 50 bond lengths, and 1% high and 13% for 53 coordination numbers. No formation energy or thermal conductivity was compared.", "properties": {"density": {"bar": "met", "least_change_taken_as_resolved": "12%"}, "Young's modulus": {"bar": "missed, with an error in a change of 21% (23% among films), against a bar of 11% and 64% for predicting no change", "least_change_taken_as_resolved": "26%"}, "refractive index": {"bar": "missed, with an error in a change of 4.1% among films, against a bar of 3.5% and 19% for predicting no change", "least_change_taken_as_resolved": "7%"}, "dielectric constant κ": {"bar": "missed, with an error in a change of 37% (45% among films), against a bar of 15% and 90% for predicting no change", "least_change_taken_as_resolved": "45%"}, "Tauc gap": {"bar": "missed, with an error in a change of 23%, against a bar of 9% and 39% for predicting no change", "least_change_taken_as_resolved": "26%"}, "mean bond length": {"bar": "missed, with an error in a change of 2.7% among films, against a bar of 2% and 22% for predicting no change", "least_change_taken_as_resolved": "4%"}, "mean coordination number": {"bar": "missed, with an error in a change of 13% (15% among films), against a bar of 10% and 69% for predicting no change", "least_change_taken_as_resolved": "17%"}}}, "atoms_in_the_cell": {"Al": 28, "B": 8, "O": 62, "Si": 4}, "density_g_per_cm3": 2.733, "youngs_modulus_gpa": 104.996, "mean_coordination": 4.2, "mean_bond_length_angstrom": 1.725, "formation_energy_ev_per_atom": -3.037, "static_dielectric_constant": 6.457, "refractive_index": 1.595, "tauc_gap_ev": 6.04, "bulk_modulus_gpa": 79.738, "shear_modulus_gpa": 40.997, "electronic_dielectric_constant": 2.512, "hse06_gap_between_levels_at_gamma_ev": 5.614, "failures": [], "structure_from_the_learned_potential": {"cubic_cell_side_angstrom": 10.586, "positions_angstrom": {"Al": [[7.949, 6.476, 1.672], [2.176, 10.534, 0.311], [10.104, 8.076, 0.186], [5.311, 6.541, 0.625], [7.986, 6.337, 9.117], [10.001, 0.208, 1.558], [9.416, 4.075, 7.973], [3.948, 9.391, 2.69], [6.201, 4.101, 2.608], [5.594, 1.55, 5.56], [3.58, 4.017, 1.01], [6.055, 8.219, 8.811], [7.912, 0.005, 10.382], [0.906, 5.45, 6.002], [3.845, 2.209, 3.593], [8.712, 5.126, 4.433], [2.966, 6.476, 2.365], [1.218, 0.001, 4.097], [6.808, 0.897, 2.58], [4.043, 10.081, 8.405], [3.389, 9.777, 5.336], [6.277, 5.429, 5.595], [5.261, 10.173, 0.088], [2.897, 3.111, 6.622], [8.061, 7.828, 6.253], [0.448, 8.759, 6.475], [0.139, 6.078, 2.891], [10.251, 2.497, 5.764]], "B": [[7.952, 1.529, 7.45], [4.48, 7.094, 4.551], [9.132, 1.937, 9.658], [6.621, 3.965, 7.913], [0.082, 6.836, 8.289], [1.132, 8.649, 1.925], [5.857, 9.469, 6.186], [6.3, 8.603, 2.352]], "O": [[9.736, 3.058, 9.35], [6.142, 6.646, 9.68], [6.858, 1.217, 6.748], [9.796, 5.794, 8.489], [8.71, 6.817, 0.119], [3.987, 2.37, 5.388], [1.45, 2.006, 7.024], [6.331, 2.973, 8.774], [7.455, 7.967, 2.444], [4.494, 3.564, 2.53], [9.176, 9.545, 0.574], [7.934, 6.125, 5.717], [3.749, 5.807, 0.875], [4.938, 0.792, 9.271], [2.463, 8.228, 2.389], [6.831, 4.692, 4.114], [1.009, 1.08, 1.086], [6.764, 9.41, 9.869], [9.02, 5.564, 2.687], [4.615, 3.124, 10.578], [5.199, 8.107, 1.597], [2.402, 4.641, 6.045], [1.636, 9.263, 5.25], [0.425, 10.157, 7.552], [7.728, 4.73, 8.283], [0.133, 7.838, 9.152], [10.298, 2.99, 2.13], [3.023, 10.425, 7.0], [7.491, 2.901, 2.266], [7.605, 7.637, 7.969], [5.066, 10.448, 5.585], [0.233, 1.23, 4.749], [8.733, 0.905, 2.812], [10.463, 5.848, 4.622], [5.098, 6.679, 5.675], [3.759, 10.422, 1.155], [6.883, 8.923, 5.6], [4.381, 8.874, 9.634], [6.564, 0.626, 0.867], [1.191, 9.102, 0.546], [2.351, 0.362, 9.206], [4.104, 8.433, 4.389], [9.53, 8.501, 5.815], [8.268, 1.098, 8.789], [2.174, 2.372, 3.056], [0.499, 9.777, 2.708], [0.151, 7.543, 1.852], [3.784, 2.809, 8.06], [5.739, 1.687, 3.78], [4.255, 6.275, 3.508], [1.669, 5.417, 2.606], [5.923, 9.818, 2.895], [6.017, 4.131, 6.729], [0.822, 6.954, 7.086], [1.978, 3.482, 0.671], [9.112, 1.325, 0.279], [10.434, 4.136, 6.544], [5.325, 9.127, 7.425], [6.472, 5.492, 1.487], [3.108, 0.132, 3.791], [8.89, 2.394, 6.963], [9.127, 3.287, 4.393]], "Si": [[1.66, 0.543, 7.708], [8.953, 2.572, 2.914], [4.839, 2.444, 9.176], [1.253, 2.598, 1.761]]}}, "structure_relaxed_by_dft": {"cubic_cell_side_angstrom": 10.575, "positions_angstrom": {"Al": [[7.953, 6.463, 1.671], [2.17, 10.522, 0.303], [10.099, 8.076, 0.186], [5.306, 6.531, 0.609], [7.997, 6.325, 9.103], [9.977, 0.213, 1.568], [9.436, 4.069, 7.975], [3.949, 9.384, 2.683], [6.188, 4.113, 2.614], [5.575, 1.554, 5.541], [3.535, 4.006, 1.028], [6.053, 8.194, 8.785], [7.895, 10.57, 10.366], [0.911, 5.455, 5.996], [3.845, 2.227, 3.576], [8.71, 5.112, 4.437], [2.973, 6.468, 2.361], [1.225, 10.575, 4.088], [6.79, 0.894, 2.574], [4.039, 10.051, 8.381], [3.389, 9.774, 5.327], [6.279, 5.422, 5.612], [5.255, 10.127, 0.085], [2.905, 3.129, 6.615], [8.068, 7.817, 6.237], [0.454, 8.751, 6.464], [0.143, 6.063, 2.892], [10.256, 2.488, 5.769]], "B": [[7.934, 1.538, 7.448], [4.493, 7.094, 4.546], [9.126, 1.936, 9.661], [6.6, 3.981, 7.963], [0.088, 6.845, 8.279], [1.135, 8.637, 1.927], [5.857, 9.457, 6.167], [6.304, 8.59, 2.353]], "O": [[9.77, 3.032, 9.335], [6.138, 6.619, 9.651], [6.817, 1.277, 6.755], [9.805, 5.791, 8.482], [8.702, 6.818, 0.117], [3.972, 2.381, 5.373], [1.448, 2.022, 7.006], [6.294, 3.01, 8.847], [7.45, 7.936, 2.467], [4.481, 3.6, 2.539], [9.164, 9.538, 0.577], [7.939, 6.113, 5.719], [3.745, 5.792, 0.867], [4.942, 0.762, 9.247], [2.471, 8.217, 2.388], [6.823, 4.677, 4.13], [0.994, 1.077, 1.059], [6.76, 9.379, 9.85], [9.016, 5.542, 2.684], [4.511, 3.013, 0.04], [5.211, 8.111, 1.562], [2.42, 4.671, 6.063], [1.641, 9.253, 5.241], [0.426, 10.155, 7.529], [7.749, 4.705, 8.308], [0.118, 7.858, 9.132], [10.274, 2.982, 2.128], [3.021, 10.428, 6.983], [7.467, 2.901, 2.267], [7.608, 7.622, 7.949], [5.065, 10.444, 5.575], [0.265, 1.253, 4.723], [8.706, 0.896, 2.822], [10.456, 5.84, 4.62], [5.109, 6.68, 5.672], [3.75, 10.398, 1.142], [6.897, 8.924, 5.591], [4.374, 8.841, 9.61], [6.548, 0.603, 0.864], [1.193, 9.085, 0.54], [2.348, 0.361, 9.189], [4.104, 8.431, 4.388], [9.534, 8.488, 5.791], [8.237, 1.104, 8.794], [2.198, 2.377, 2.986], [0.499, 9.77, 2.702], [0.149, 7.527, 1.853], [3.782, 2.782, 8.048], [5.708, 1.683, 3.757], [4.275, 6.284, 3.489], [1.679, 5.409, 2.614], [5.917, 9.804, 2.899], [5.989, 4.173, 6.785], [0.832, 6.962, 7.073], [1.916, 3.53, 0.636], [9.085, 1.327, 0.295], [10.437, 4.132, 6.534], [5.312, 9.093, 7.401], [6.468, 5.492, 1.485], [3.101, 0.137, 3.781], [8.905, 2.368, 6.961], [9.113, 3.279, 4.4]], "Si": [[1.659, 0.557, 7.693], [8.931, 2.569, 2.92], [4.811, 2.411, 9.19], [1.232, 2.602, 1.722]]}}, "run_times": ["melt and quench on the learned potential PET-MAD-S 1.6 (with VASP's single points, to correct its pressure), 6 runs (99 to 102 atoms): 2,876 to 3,684 s each on 4 vCPUs (Intel Xeon).", "r²SCAN+rVV10 relaxation in VASP, 6 runs (99 to 102 atoms): 179 to 384 s each on 16 vCPUs (AMD EPYC, Intel Xeon).", "r²SCAN response to a field in VASP, 4 runs (99 to 102 atoms): 426 to 1,468 s each on 16 vCPUs (AMD EPYC, Intel Xeon).", "r²SCAN+rVV10 force constants in VASP, 4 runs (99 to 102 atoms): 300 to 580 s each on 16 vCPUs (AMD EPYC, Intel Xeon).", "r²SCAN+rVV10 elastic constants in VASP, 6 runs (99 to 102 atoms): 505 to 778 s each on 16 vCPUs (AMD EPYC, Intel Xeon).", "HSE06 levels in VASP, 4 runs (99 to 102 atoms): 119 to 164 s each on 16 vCPUs (AMD EPYC, Intel Xeon).", "r²SCAN optical spectrum in VASP, 4 runs (99 to 102 atoms): 345 to 534 s each on 16 vCPUs (AMD EPYC, Intel Xeon)."]}